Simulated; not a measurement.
{"formula": "NdGaO3", "space_group": "Pnma", "property": "the elastic constants, and the bulk, shear and Young's moduli, in HSE06", "method": {"name": "small strains in HSE06, starting from the crystal as relaxed in HSE06", "program": "dft", "run_in": "HSE06", "as_run": ["The DFT code strained the relaxed crystal in HSE06. Its stresses are corrected for a coarse k-mesh by runs of r²SCAN."], "in_general": "The crystal is relaxed in HSE06, with D3 dispersion if its ground state is in HSE06+D3 or has layers, chains or molecules, and strained slightly along each independent direction, in its magnetic order. Each cell's atoms are relaxed on a coarse k-mesh, and r²SCAN's change of stress on a fine one corrects for that, except in magnetic, correlated or nearly gapless insulators. The moduli are Hill's means at 0 K. The DFT code relaxes the crystal and each strained cell's atoms, and gives the stresses. Our own scripts combine them and fit the constants.", "caveats": ["Our PAW files hold the 4f electrons of Nd in the core, as those of a trivalent ion, so its 4f moments and levels are left out unless a method treats that shell by name."]}, "notes": ["The DFT code strained the relaxed crystal in HSE06. Its stresses are corrected for a coarse k-mesh by runs of r²SCAN."], "values": {"bulk_modulus_in_HSE06_in_GPa": 186, "shear_modulus_in_HSE06_in_GPa": 90, "Young's_modulus_in_HSE06_in_GPa": 232}, "structure": {"cell": {"a": 5.533, "b": 7.712, "c": 5.415}, "sites": [["Nd", "4c", 0.0485, 0.25, 0.4881], ["Ga", "4a", 0, 0, 0], ["O", "4c", 0.48, 0.25, 0.5823], ["O", "8d", 0.2094, 0.5441, 0.7103]], "relaxed_in": "HSE06", "starting_structure": "a measured one from the Crystallography Open Database"}, "notes_on_the_results": {"notes": ["Elastic constants in GPa (atoms relaxed under strains of about 1%, x along a and y in the plane of a and b): C₁₁ = 251, C₁₂ = 130, C₁₃ = 133, C₂₂ = 295, C₂₃ = 147, C₃₃ = 324, C₄₄ = 106, C₅₅ = 78.4, C₆₆ = 121.", "A polycrystal, by Hill's mean: bulk modulus 186 GPa, shear modulus 89.8 GPa, Young's modulus 232 GPa, Poisson's ratio 0.29.", "Held at HSE06's lattice and not its own, and with its atoms relaxed, r²SCAN gives a bulk modulus of 188 GPa and a shear modulus of 90.0 GPa."]}, "run_times": {"this_calculation": ["r²SCAN relaxation in a fixed cell for the elastic constants, 7 runs (20 atoms, 90 k-points): from 13 s (4 steps) to 39 s (5 steps) on 16 vCPUs, summing to 2.1 min.", "HSE06 relaxation in a fixed cell for the elastic constants, 6 runs (20 atoms, 18 k-points): from 97 s (5 steps) to 3.6 min (4 steps) on 16 vCPUs, summing to 14 min.", "r²SCAN single point for the elastic constants, 12 runs (20 atoms): from 10 s (18 k-points) to 23 s (90 k-points) on 4 vCPUs, summing to 3.2 min.", "Together these used 4.5 vCPU-hours."]}}